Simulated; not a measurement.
{"formula": "Ag2BiO3", "space_group": "Pnn2", "property": "Raman spectrum", "method": {"name": "harmonic modes at Γ, from force constants, Born charges and Raman tensors by perturbation theory in r²SCAN, with Placzek's formula for a powder's areas at 532 nm and 300 K, off resonance", "program": "The DFT code, with our own scripts for the modes, their symmetries and their areas", "known_error": "In our tests on 40 insulators, half of 110 measured Raman lines were met within 1.4%, and nine in ten within 7%; the line of largest area was the one that is measured strongest in 8 of 10 crystals (whose spectra we took from memory), and no efficiency was set against a measured one."}, "notes": ["Strongest means of largest area. Widths aren't calculated, and a narrow line may stand taller.", "Only a few kinds of bond are examined in naming a mode's motion, so it may also stretch others.", "Polar modes are given at their transverse frequencies, with only the Raman area that is scattered within about 15 cm⁻¹ of those. Their longitudinal and oblique waves scatter at other frequencies, and are left out of the lines, the total and the shares.", "The vibrations are calculated without spin–orbit coupling, which can shift them with such heavy atoms.", "The remaining notes are on the crystal's structure and ground state.", "r²SCAN puts Cu's and Ag's filled d levels too high, so such a compound's gap is typically 0.8 to 1.5 eV too narrow, and can close."], "caution": "Some of these results are doubtful; see the notes after them.", "values": {"lines_allowed_by_symmetry": 69, "strongest_line_cm-1": 486, "strongest_line_percent_of_area": 46, "strongest_line_efficiency_1e-9_per_cm_per_sr": 71000, "total_efficiency_1e-9_per_cm_per_sr": 160000, "lines": [{"frequency_cm-1": 21, "symmetry": "B2", "area_percent_of_strongest": null, "kinetic_energy_and_motion": "Ag 74%, Bi 20%"}, {"frequency_cm-1": 29, "symmetry": "B1", "area_percent_of_strongest": null, "kinetic_energy_and_motion": "Ag 85%"}, {"frequency_cm-1": 41, "symmetry": "A1", "area_percent_of_strongest": null, "kinetic_energy_and_motion": "Ag 89%"}, {"frequency_cm-1": 41, "symmetry": "B1", "area_percent_of_strongest": null, "kinetic_energy_and_motion": "Ag 83%"}, {"frequency_cm-1": 43, "symmetry": "B2", "area_percent_of_strongest": null, "kinetic_energy_and_motion": "Ag 67%, O 23%"}, {"frequency_cm-1": 45, "symmetry": "A2", "area_percent_of_strongest": null, "kinetic_energy_and_motion": "Ag 97%"}, {"frequency_cm-1": 46, "symmetry": "B2", "area_percent_of_strongest": null, "kinetic_energy_and_motion": "Ag 83%"}, {"frequency_cm-1": 51, "symmetry": "B1", "area_percent_of_strongest": 2, "kinetic_energy_and_motion": "Bi 42%, O 36%, Ag 22%"}, {"frequency_cm-1": 58, "symmetry": "B2", "area_percent_of_strongest": "<1", "kinetic_energy_and_motion": "Ag 88%"}, {"frequency_cm-1": 59, "symmetry": "B1", "area_percent_of_strongest": "<1", "kinetic_energy_and_motion": "Ag 58%, Bi 31%"}, {"frequency_cm-1": 60, "symmetry": "A2", "area_percent_of_strongest": "<1", "kinetic_energy_and_motion": "Ag 97%"}, {"frequency_cm-1": 63, "symmetry": "B1", "area_percent_of_strongest": "<1", "kinetic_energy_and_motion": "Ag 82%, Bi 16%"}, {"frequency_cm-1": 66, "symmetry": "A1", "area_percent_of_strongest": "<1", "kinetic_energy_and_motion": "Ag 81%, Bi 16%"}, {"frequency_cm-1": 69, "symmetry": "B2", "area_percent_of_strongest": "<1", "kinetic_energy_and_motion": "Ag 75%, Bi 23%"}, {"frequency_cm-1": 69, "symmetry": "A2", "area_percent_of_strongest": "<1", "kinetic_energy_and_motion": "Ag 66%, Bi 28%"}, {"frequency_cm-1": 79, "symmetry": "B1", "area_percent_of_strongest": "<1", "kinetic_energy_and_motion": "Ag 92%"}, {"frequency_cm-1": 80, "symmetry": "A2", "area_percent_of_strongest": "<1", "kinetic_energy_and_motion": "Ag 83%"}, {"frequency_cm-1": 81, "symmetry": "A1", "area_percent_of_strongest": 1, "kinetic_energy_and_motion": "Ag 75%, Bi 16%"}, {"frequency_cm-1": 81, "symmetry": "B2", "area_percent_of_strongest": "<1", "kinetic_energy_and_motion": "Bi 55%, Ag 36%"}, {"frequency_cm-1": 90, "symmetry": "A1", "area_percent_of_strongest": "<1", "kinetic_energy_and_motion": "Ag 88%"}, {"frequency_cm-1": 96, "symmetry": "A2", "area_percent_of_strongest": "<1", "kinetic_energy_and_motion": "Ag 97%"}, {"frequency_cm-1": 99, "symmetry": "A1", "area_percent_of_strongest": "<1", "kinetic_energy_and_motion": "Ag 91%"}, {"frequency_cm-1": 99, "symmetry": "B1", "area_percent_of_strongest": "<1", "kinetic_energy_and_motion": "Bi 49%, O 42%"}, {"frequency_cm-1": 104, "symmetry": "B2", "area_percent_of_strongest": 4, "kinetic_energy_and_motion": "Bi 61%, O 20%, Ag 19%"}, {"frequency_cm-1": 109, "symmetry": "A2", "area_percent_of_strongest": "<1", "kinetic_energy_and_motion": "Bi 78%"}, {"frequency_cm-1": 117, "symmetry": "B2", "area_percent_of_strongest": 1, "kinetic_energy_and_motion": "O 41%, Bi 41%, Ag 18%"}, {"frequency_cm-1": 122, "symmetry": "B1", "area_percent_of_strongest": "<1", "kinetic_energy_and_motion": "Bi 44%, Ag 44%"}, {"frequency_cm-1": 125, "symmetry": "A1", "area_percent_of_strongest": "<1", "kinetic_energy_and_motion": "Ag 61%, O 22%, Bi 17%"}, {"frequency_cm-1": 128, "symmetry": "A2", "area_percent_of_strongest": "<1", "kinetic_energy_and_motion": "Bi 56%, Ag 32%"}, {"frequency_cm-1": 132, "symmetry": "A2", "area_percent_of_strongest": "<1", "kinetic_energy_and_motion": "Ag 86%"}, {"frequency_cm-1": 138, "symmetry": "A1", "area_percent_of_strongest": "<1", "kinetic_energy_and_motion": "Bi 47%, Ag 41%"}, {"frequency_cm-1": 157, "symmetry": "B1", "area_percent_of_strongest": "<1", "kinetic_energy_and_motion": "Bi 76%, Ag 18%"}, {"frequency_cm-1": 173, "symmetry": "B2", "area_percent_of_strongest": "<1", "kinetic_energy_and_motion": "Bi 68%, Ag 26%"}, {"frequency_cm-1": 185, "symmetry": "B2", "area_percent_of_strongest": "<1", "kinetic_energy_and_motion": "Bi 43%, Ag 43%"}, {"frequency_cm-1": 190, "symmetry": "A1", "area_percent_of_strongest": 18, "kinetic_energy_and_motion": "O 73%, Bi 25%"}, {"frequency_cm-1": 193, "symmetry": "B1", "area_percent_of_strongest": 4, "kinetic_energy_and_motion": "Bi 56%, Ag 35%"}, {"frequency_cm-1": 194, "symmetry": "A2", "area_percent_of_strongest": "<1", "kinetic_energy_and_motion": "O 80%, Bi 16%"}, {"frequency_cm-1": 261, "symmetry": "B2", "area_percent_of_strongest": "<1", "kinetic_energy_and_motion": "O 93%; stretches Bi–O"}, {"frequency_cm-1": 269, "symmetry": "B1", "area_percent_of_strongest": "<1", "kinetic_energy_and_motion": "O 87%; stretches Bi–O"}, {"frequency_cm-1": 283, "symmetry": "B1", "area_percent_of_strongest": "<1", "kinetic_energy_and_motion": "O 96%; stretches Bi–O"}, {"frequency_cm-1": 286, "symmetry": "A2", "area_percent_of_strongest": "<1", "kinetic_energy_and_motion": "O 94%; stretches Ag–O and Bi–O"}, {"frequency_cm-1": 304, "symmetry": "A1", "area_percent_of_strongest": 1, "kinetic_energy_and_motion": "O 90%; stretches Bi–O"}, {"frequency_cm-1": 307, "symmetry": "B2", "area_percent_of_strongest": 2, "kinetic_energy_and_motion": "O 92%; stretches Bi–O"}, {"frequency_cm-1": 310, "symmetry": "B1", "area_percent_of_strongest": 1, "kinetic_energy_and_motion": "O 97%; stretches Ag–O"}, {"frequency_cm-1": 312, "symmetry": "A1", "area_percent_of_strongest": 3, "kinetic_energy_and_motion": "O 92%; stretches Ag–O and Bi–O"}, {"frequency_cm-1": 328, "symmetry": "B2", "area_percent_of_strongest": 1, "kinetic_energy_and_motion": "O 96%; stretches Ag–O"}, {"frequency_cm-1": 335, "symmetry": "A2", "area_percent_of_strongest": "<1", "kinetic_energy_and_motion": "O 97%; stretches Ag–O and Bi–O"}, {"frequency_cm-1": 346, "symmetry": "A1", "area_percent_of_strongest": 9, "kinetic_energy_and_motion": "O 100%; stretches Ag–O"}, {"frequency_cm-1": 346, "symmetry": "B2", "area_percent_of_strongest": 2, "kinetic_energy_and_motion": "O 97%; stretches Ag–O and Bi–O"}, {"frequency_cm-1": 360, "symmetry": "B2", "area_percent_of_strongest": 1, "kinetic_energy_and_motion": "O 95%; stretches Ag–O and Bi–O"}, {"frequency_cm-1": 362, "symmetry": "A2", "area_percent_of_strongest": "<1", "kinetic_energy_and_motion": "O 96%; stretches Ag–O and Bi–O"}, {"frequency_cm-1": 377, "symmetry": "B1", "area_percent_of_strongest": "<1", "kinetic_energy_and_motion": "O 97%; stretches Bi–O and Ag–O"}, {"frequency_cm-1": 388, "symmetry": "A1", "area_percent_of_strongest": "<1", "kinetic_energy_and_motion": "O 98%; stretches Ag–O and Bi–O"}, {"frequency_cm-1": 389, "symmetry": "B1", "area_percent_of_strongest": 1, "kinetic_energy_and_motion": "O 94%; stretches Ag–O"}, {"frequency_cm-1": 407, "symmetry": "A1", "area_percent_of_strongest": 18, "kinetic_energy_and_motion": "O 98%; stretches Bi–O"}, {"frequency_cm-1": 418, "symmetry": "A2", "area_percent_of_strongest": "<1", "kinetic_energy_and_motion": "O 98%; stretches Ag–O and Bi–O"}, {"frequency_cm-1": 430, "symmetry": "A2", "area_percent_of_strongest": "<1", "kinetic_energy_and_motion": "O 95%; stretches Bi–O"}, {"frequency_cm-1": 440, "symmetry": "B2", "area_percent_of_strongest": "<1", "kinetic_energy_and_motion": "O 87%; stretches Ag–O"}, {"frequency_cm-1": 442, "symmetry": "B1", "area_percent_of_strongest": "<1", "kinetic_energy_and_motion": "O 89%; stretches Ag–O and Bi–O"}, {"frequency_cm-1": 449, "symmetry": "A1", "area_percent_of_strongest": "<1", "kinetic_energy_and_motion": "O 88%; stretches Ag–O"}, {"frequency_cm-1": 450, "symmetry": "A2", "area_percent_of_strongest": "<1", "kinetic_energy_and_motion": "O 89%; stretches Ag–O"}, {"frequency_cm-1": 458, "symmetry": "B1", "area_percent_of_strongest": "<1", "kinetic_energy_and_motion": "O 96%; stretches Bi–O"}, {"frequency_cm-1": 461, "symmetry": "B2", "area_percent_of_strongest": 1, "kinetic_energy_and_motion": "O 97%; stretches Bi–O"}, {"frequency_cm-1": 469, "symmetry": "B1", "area_percent_of_strongest": 4, "kinetic_energy_and_motion": "O 97%; stretches Bi–O"}, {"frequency_cm-1": 486, "symmetry": "A1", "area_percent_of_strongest": 100, "kinetic_energy_and_motion": "O 100%; stretches Bi–O"}, {"frequency_cm-1": 487, "symmetry": "B2", "area_percent_of_strongest": 12, "kinetic_energy_and_motion": "O 97%; stretches Bi–O"}, {"frequency_cm-1": 487, "symmetry": "A2", "area_percent_of_strongest": 2, "kinetic_energy_and_motion": "O 100%; stretches Bi–O and Ag–O"}, {"frequency_cm-1": 494, "symmetry": "A1", "area_percent_of_strongest": 12, "kinetic_energy_and_motion": "O 98%; stretches Bi–O"}, {"frequency_cm-1": 511, "symmetry": "A2", "area_percent_of_strongest": 1, "kinetic_energy_and_motion": "O 96%; stretches Bi–O"}], "optical_modes_by_where_symmetry_allows_them": {"Raman": "17A2", "Raman and infrared": "16A1 + 18B1 + 18B2"}, "mean_electronic_permittivity": 8.43}, "structure": {"cell": {"a": 6.041, "b": 6.302, "c": 9.595}, "sites": [["Ag", "4c", 0.0278, 0.2532, 0], ["Ag", "4c", 0.2467, 0.0011, 0.2569], ["Bi", "2a", 0, 0, 0.6459], ["Bi", "2b", 0, 0.5, 0.3554], ["O", "4c", 0.1085, 0.7139, 0.5075], ["O", "4c", 0.1738, 0.6844, 0.1968], ["O", "4c", 0.1969, 0.8214, 0.8186]], "relaxed_in": "r²SCAN", "starting_structure": "a measured one from the Crystallography Open Database"}, "ground_state": {"method": "r²SCAN", "program": "dft", "energy_above_hull_meV_per_atom": 0, "magnetic_order": "none"}, "notes_on_the_results": {"notes": ["Its lines under 50 cm⁻¹ aren't counted among the strongest, in the shares or in the efficiencies. They lie close to the laser's own line, and their areas go nearly as the inverse square of an unsure frequency. As calculated, and in percent of the strongest line above 50 cm⁻¹, those areas are under 1 at 21, under 1 at 29, 1 at 41, under 1 at 41, 1 at 43, under 1 at 45 and under 1 at 46 cm⁻¹.", "In the vibration at 486 cm⁻¹, with the largest move of an atom taken as 0.1 Å, the first-order changes of length include −0.07 to +0.10 Å for Bi–O (2.09 to 2.34 Å long, and changing most at 2.09) and −0.06 to −0.04 Å for Ag–O (2.12 to 2.28 Å long, and changing most at 2.13).", "For the three strongest lines above 50 cm⁻¹, the sites with at least 15% of the kinetic energy are: O1 (42%), O3 (33%) and O2 (25%) in the A1 line at 486 cm⁻¹; O2 (77%) in the A1 line at 407 cm⁻¹; O1 (72%) and Bi2 (22%) in the A1 line at 190 cm⁻¹. An element's sites are numbered in the structure's order.", "With a least direct gap of only 0.97 eV in r²SCAN, the Raman strengths are rough, and in our test a gap of 1.2 eV gave ZnO the wrong strongest line. They grow fast as a gap narrows, so any error in the gap shows in them, and a laser of 2.33 eV that is near the real gap, or above it, gives other strengths, by resonance.", "In its harmonic spectrum, by frozen waves, a mode at Γ or on the zone's boundary is too soft, beside the calculation's noise, to be sure of its frequency or that it's real."]}, "run_times": {"this_property": ["r²SCAN DFPT Γ-point phonons, permittivity and Born charges with their ground state (24 atoms, 72 k-points, further k-points of its own for the field's response): 3.7 min on 16 vCPUs (AMD EPYC).", "r²SCAN DFPT Raman tensors and χ⁽²⁾ with their ground state (24 atoms, 48 k-points, 144-point k-mesh for the density and further k-points of its own for the field's response): 7.7 min on 16 vCPUs (Intel Xeon).", "Together these used 3.0 vCPU-hours."]}}